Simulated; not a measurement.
{"series": "Displacing an atom X, bonded to 4 A, in crystals AX of the wurtzite structure, with the kick's direction fixed (random direction 6, along [0.45 −1 0.55 0.56], 32° from pointing at a bonded neighbour)", "what_changes": "the crystal", "about": "These values are gathered from the members' own records, and the series may have further members that aren't given here. A pair of members is compared in the methods that have both. The methods disagree on it if two put it in opposite orders, each by more than any stated margin, and it's otherwise too close to tell if one is within that margin. Signs are counted likewise. A percentage is null where the mean size is within the margin. Agreement between methods doesn't show that they're right.", "quantities": [{"quantity": "the threshold displacement energy for any lasting damage, in eV", "methods_and_checks": ["Molecular dynamics in r²SCAN, in VASP, from rest, in cells of about 140 to 200 atoms. The damage may be among any of the crystal's elements, and not only the struck one. In tetrahedral semiconductors this method passed its check against measurements. It sets r²SCAN's least threshold for a vacancy and an interstitial, over 10 to 16 directions, against one study's least threshold for each atom, as measured by irradiation with electrons: Si in Si, 10.4 against 12.9 eV (−19%, Loferski and Rappaport, Phys. Rev. 111, 432 (1958)); Ge in Ge, 9.52 against 14.5 eV (−34%, Loferski and Rappaport, Phys. Rev. 111, 432 (1958)); C in diamond, 31.1 against 35 eV (−11%, Phys. Rev. B 14, 3690 (1976)); C in SiC (3C), 18 against 21 eV (−14%, Limoge, C. R. Physique 9, 370 (2008)); As in GaAs, 10.4 against 10 eV (+4%, Barry et al., IEEE Trans. Nucl. Sci. 37, 1726 (1990)); P in InP, 10.4 against 8 eV (+30%, Massarani and Bourgoin, Phys. Rev. B 34, 2470 (1986)); Ga in GaN, 23.7 against 19 eV (+25%, IEEE Trans. Nucl. Sci. (2002)). The median error is 19%, against a pass mark of 25%. Of the 13 pairs whose measured values differ by a factor of 1.5 or more, 11 are in the right order, against a mark of 80%, and the error in their log ratios is 32% of those ratios' size, against a mark of 50%. Our rule for an empty site was changed after InP's first results had been seen. That is 7 of the 14 atoms that were planned, and the rest were left out for their cost and their little use in chips. Indium in InP wasn't among them, as its two measurements disagree (3 to 4 eV, and 6.7), but our 10.4 eV is at least 55% over both, and with 6.7 the pairs' order would just miss its mark. Our damage may be among any element and has to last only a picosecond or less, whereas a measurement is put down to one element, and sees only defects that last far longer."], "members": [{"member": "N in AlN", "r²SCAN": 21.6}, {"member": "N in GaN", "note": "In this direction the damage was watched three times as long as in others, since that of one kick had healed, or seemed to change, after the usual time. ", "r²SCAN": 18.0}]}, {"quantity": "the threshold displacement energy for a vacancy and an interstitial, in eV", "methods_and_checks": ["Molecular dynamics in r²SCAN, in VASP, from rest, in cells of about 140 to 200 atoms. The damage may be among any of the crystal's elements, and not only the struck one. In tetrahedral semiconductors this method passed its check against measurements. It sets r²SCAN's least threshold for a vacancy and an interstitial, over 10 to 16 directions, against one study's least threshold for each atom, as measured by irradiation with electrons: Si in Si, 10.4 against 12.9 eV (−19%, Loferski and Rappaport, Phys. Rev. 111, 432 (1958)); Ge in Ge, 9.52 against 14.5 eV (−34%, Loferski and Rappaport, Phys. Rev. 111, 432 (1958)); C in diamond, 31.1 against 35 eV (−11%, Phys. Rev. B 14, 3690 (1976)); C in SiC (3C), 18 against 21 eV (−14%, Limoge, C. R. Physique 9, 370 (2008)); As in GaAs, 10.4 against 10 eV (+4%, Barry et al., IEEE Trans. Nucl. Sci. 37, 1726 (1990)); P in InP, 10.4 against 8 eV (+30%, Massarani and Bourgoin, Phys. Rev. B 34, 2470 (1986)); Ga in GaN, 23.7 against 19 eV (+25%, IEEE Trans. Nucl. Sci. (2002)). The median error is 19%, against a pass mark of 25%. Of the 13 pairs whose measured values differ by a factor of 1.5 or more, 11 are in the right order, against a mark of 80%, and the error in their log ratios is 32% of those ratios' size, against a mark of 50%. Our rule for an empty site was changed after InP's first results had been seen. That is 7 of the 14 atoms that were planned, and the rest were left out for their cost and their little use in chips. Indium in InP wasn't among them, as its two measurements disagree (3 to 4 eV, and 6.7), but our 10.4 eV is at least 55% over both, and with 6.7 the pairs' order would just miss its mark. Our damage may be among any element and has to last only a picosecond or less, whereas a measurement is put down to one element, and sees only defects that last far longer."], "members": [{"member": "N in AlN", "r²SCAN": 21.6}, {"member": "N in GaN", "note": "In this direction the damage was watched three times as long as in others, since that of one kick had healed, or seemed to change, after the usual time. ", "r²SCAN": 18.0}]}, {"quantity": "the energy stored in the relaxed damage that the weakest damaging kick leaves, in eV", "methods_and_checks": ["Single points in VASP, without spin, on the damage that r²SCAN's molecular dynamics left, relaxed in r²SCAN. The members' damage may be of different kinds. These energies haven't been checked against measurements."], "members": [{"member": "N in AlN", "r²SCAN": 9.5, "PBEsol": 8.74, "RPBE": 9.09, "HSE06": 9.24}, {"member": "N in GaN", "note": "In this direction the damage was watched three times as long as in others, since that of one kick had healed, or seemed to change, after the usual time. ", "r²SCAN": 8.22, "PBEsol": 7.41, "RPBE": 7.74, "HSE06": 8.06}], "agreement": {"margin": 0.2, "all methods": {"on_each_member's_sign": {"agree": 2, "disagree": 0}, "on_each_pair's_order": {"agree": 1, "disagree": 0}}, "PBEsol against r²SCAN": {"on_each_member's_sign": {"agree": 2, "disagree": 0}, "on_each_pair's_order": {"agree": 1, "disagree": 0}, "mean_difference": -0.785, "mean_absolute_difference_as_percent_of_the_mean_size": 8.9, "mean_absolute_difference_in_changes_between_members_as_percent_of_their_mean_size": 3.9}, "RPBE against r²SCAN": {"on_each_member's_sign": {"agree": 2, "disagree": 0}, "on_each_pair's_order": {"agree": 1, "disagree": 0}, "mean_difference": -0.445, "mean_absolute_difference_as_percent_of_the_mean_size": 5.0, "mean_absolute_difference_in_changes_between_members_as_percent_of_their_mean_size": 5.5}, "HSE06 against r²SCAN": {"on_each_member's_sign": {"agree": 2, "disagree": 0}, "on_each_pair's_order": {"agree": 1, "disagree": 0}, "mean_difference": -0.21, "mean_absolute_difference_as_percent_of_the_mean_size": 2.4, "mean_absolute_difference_in_changes_between_members_as_percent_of_their_mean_size": 7.8}}}]}